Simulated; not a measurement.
{"formula": "Mg2PdF8", "space_group": "C2/m", "property": "band gap under pressure", "method": {"name": "r²SCAN, from cells of slightly less and more volume with the shape and atoms relaxed, at 0 K", "program": "dft", "known_error": "In our tests of r²SCAN on nine mostly stiff crystals without moments, the gap's dE/d ln V was on average 1.0 eV from the measured one and its dE/dP 7 meV per GPa, though a soft crystal's error per GPa can be many times that."}, "notes": ["The remaining notes are on the crystal's structure and ground state.", "In our tests on compounds of Rh, Ir, Pd, Pt or Au with oxygen or a halogen, the gap in r²SCAN was typically 30 to 50% narrower than HSE06's, which may itself be too wide."], "structure": {"cell": {"a": 9.241, "b": 6.746, "c": 4.086, "beta": 91.62}, "sites": [["Mg", "4i", 0.3802, 0, 0.2372], ["Pd", "2a", 0, 0, 0], ["F", "4i", 0.1707, 0, 0.2739], ["F", "4i", 0.4044, 0, 0.7397], ["F", "8j", 0.1004, 0.2038, 0.7707]], "relaxed_in": "r²SCAN", "starting_structure": "a calculated one from the Alexandria database"}, "values": {"gap_slope_with_pressure_meV_per_GPa": 23.2, "gap_slope_with_log_volume_eV": -1.82, "least_direct_gap_slope_with_log_volume_eV": -1.23, "hydrostatic_bulk_modulus_GPa": 78.4}, "ground_state": {"method": "r²SCAN", "program": "dft", "energy_above_hull_meV_per_atom": 70, "band_gap_eV": 2.39, "magnetic_order": "none"}, "notes_on_the_results": {"notes": ["With 2% less and more volume (steps of 0.02 in ln V), and the shape and atoms relaxed, the pressure changes by +1.64 and −1.49 GPa, which is a bulk modulus of 78.4 GPa. Each 1% of volume changes a by 0.38%, b by 0.28% and c by 0.34%, and the angles too.", "The r²SCAN gap changes by +37 meV when squeezed and by −36 meV when stretched, so dE/d ln V is −1.82 eV and dE/dP is 23.2 meV per GPa.", "The least direct gap changes by +25 meV when squeezed and by −25 meV when stretched, so its dE/d ln V is −1.23 eV and its dE/dP is 15.7 meV per GPa."]}, "run_times": {"this_property": ["r²SCAN relaxation in a fixed cell, 9 runs (11 atoms, 288 k-points): from 13 s (3 steps) to 20 s (4 steps) on 16 vCPUs (Intel Xeon), summing to 2.3 min.", "r²SCAN single point with band energies, 3 runs (11 atoms, bands at 81 k-points): from 13 s to 17 s (both of those: 80 k-points) on 4 vCPUs (Intel Xeon), summing to 45 s.", "Together these used 40 vCPU-minutes."]}}